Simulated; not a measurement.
{"formula": "Cs3Ca2PaSe6", "space_group": "C2/m", "property": "band gap", "method": {"name": "HSE06, without phonons or spin–orbit coupling, but for the values that name the coupling", "program": "dft", "known_error": "In our three tests on gaps that end in an empty f level, HSE06 without spin–orbit coupling lay 0 to 1.1 eV above the measured optical gap."}, "notes": ["The change that spin–orbit coupling makes to the gap is from HSE06 made self-consistent with it.", "Coordinates of k are in the reciprocal axes of the conventional cell.", "The remaining notes are on the crystal's structure and ground state.", "Few compounds of Pa have been made, so a missing competing phase is likelier than usual."], "structure": {"cell": {"a": 7.415, "b": 12.826, "c": 8.637, "beta": 106.48}, "sites": [["Cs", "2a", 0, 0, 0], ["Cs", "4g", 0, 0.3254, 0], ["Ca", "4h", 0, 0.166, 0.5], ["Pa", "2d", 0, 0.5, 0.5], ["Se", "4i", 0.2503, 0, 0.6903], ["Se", "8j", 0.2191, 0.3429, 0.6864]], "relaxed_in": "r²SCAN+rVV10", "starting_structure": "a calculated one from the Alexandria database"}, "values": {"band_gap_eV": 3.03, "gap_type": "direct", "valence_top_at": "zone-boundary point k = (0, 1, 0.5)", "conduction_bottom_at": "zone-boundary point k = (0, 1, 0.5)", "least_direct_gap_eV": 3.03, "band_gap_with_spin_orbit_eV": 2.86, "gap_type_with_spin_orbit": "indirect, but nearly direct", "least_direct_gap_with_spin_orbit_eV": 2.89}, "ground_state": {"method": "r²SCAN+rVV10", "program": "dft", "energy_above_hull_meV_per_atom": 0, "band_gap_eV": 2.04, "band_gap_with_spin_orbit_eV": 1.89, "magnetic_order": "none"}, "run_times": {"this_property": ["HSE06 single point with band energies, 2 runs (12 atoms): 1.7 min (12 k-points, bands at 3 k-points) and 5.0 min (3×3×3 k-mesh, bands at 7 k-points) on 16 vCPUs (Intel Xeon).", "HSE06+SOC single point with band energies (12 atoms, 12 k-points, bands at 3 k-points): 7.3 min on 32 vCPUs (Intel Xeon).", "Together these used 5.7 vCPU-hours."]}}